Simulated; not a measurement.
{"formula": "CuBeGaSe3", "space_group": "Cm", "property": "point defect", "of": {"defect": "Si on Ga's site"}, "method": {"name": "HSE06 supercell at one k-point, with the atoms held where r²SCAN left them after a search in PBEsol, and corrected for its size", "program": "VASP 6.6.1, with our DFT code for the band gap and the permittivities, and pydefect 0.10.1 for the correction"}, "notes": ["Charges from +1 to −1 were calculated, in a supercell of 54 atoms whose images lie 11.5 Å apart. There, at one mean-value k-point, away from Γ, VASP relaxed twelve defect structures with PBEsol, and then, with r²SCAN, the best at each charge that the defect held. A relaxation stops, often at its first step in the second functional, once it is predicted to gain under 4 meV more in the first or 8 meV in the second, and that gain is counted. One that runs out of steps may have up to 50 meV left. The size correction (after Kumagai and Oba) uses a static permittivity of 9.7 to 10.3 by axis.", "Only the nearest neighbours are listed, so longer bonds may be left out.", "The remaining notes are on the crystal's structure and ground state.", "r²SCAN puts Cu's and Ag's filled d levels too high, so such a compound's gap is typically 0.6 to 1.1 eV too narrow, and can close."], "values": {"host_band_gap_eV": 1.79, "stable_charges": [1, -1], "further_charges_may_be_stable": true, "transition_levels": [{"charges": "+1/-1", "above_valence_band_eV": 1.37, "below_conduction_band_eV": 0.43}]}, "structure": {"cell": {"a": 12.736, "b": 3.841, "c": 5.482, "beta": 115.42}, "sites": [["Cu", "2a", 0, 0, 0], ["Be", "2a", 0.3395, 0, 0.3417], ["Ga", "2a", 0.6694, 0, 0.6829], ["Se", "2a", 0.1771, 0, 0.4139], ["Se", "2a", 0.4933, 0, 0.7338], ["Se", "2a", 0.8373, 0, 0.1153]], "relaxed_in": "r²SCAN", "starting_structure": "a calculated one, made by putting other elements into a structure from the Materials Project or the Crystallography Open Database and relaxing it with the learned potential PET-OMat"}, "ground_state": {"method": "r²SCAN", "program": "our DFT code", "energy_above_hull_meV_per_atom": 27, "magnetic_order": "none"}, "notes_on_the_results": {"notes": ["VASP then ran HSE06 on three of the defect's structures and on the perfect cell, with the atoms held. Those are the states that were stable in r²SCAN or might become so, and the hybrid hasn't tested any other charge. The valence-band top is the perfect cell's highest level, moved by r²SCAN's step from its k-point to the true top, and the gap of 1.8 eV is HSE06's by our DFT code.", "As the Fermi level rises through the gap, the defect's charge goes from +1 to −1. (+1/−1) lies 1.37 eV above the valence-band top and 0.43 eV below the conduction-band bottom. It takes more than one electron at once, but there the charge 0 lies 0.07 eV higher, so near that a negative U isn't shown.", "Counting from the valence-band top, the study from r²SCAN's energies, in the same gap, has (+1/−1) at 1.29 eV.", "At a charge of +1, it has 4 Se at 2.29 to 2.36 Å, where Ga had 4 Se at 2.38 to 2.45 Å. At a charge of −1, it has 3 Se at 2.35 to 2.59 Å, 1 Cu at 2.59 Å and 1 Ga at 2.74 Å, where Ga had 4 Se at 2.38 to 2.45 Å (of which 1 Se is now 3.73 Å away), and lies 1.5 Å off the site."], "on_the_method": {"known_error": "Twenty donors' levels were 0.13 eV from measured ones on average, but the eight deeper than 0.1 eV were 0.3 off and the worst 1.2."}}, "run_times": {"this_property": ["Our DFT code, r²SCAN single point (6 atoms, 72 k-points): 5 s on 4 vCPUs (AMD EPYC 9R45).", "Our DFT code, HSE06 single point with band energies (6 atoms, 135 k-points, bands at 4 k-points): 91 s on 16 vCPUs (AMD EPYC).", "Our DFT code, r²SCAN single point with band energies (6 atoms, 144 k-points, bands at 4 k-points): 9 s on 4 vCPUs (AMD EPYC).", "Our DFT code, r²SCAN DFPT Γ-point phonons, permittivity and Born charges with their ground state (6 atoms, 192 k-points, 1,296-point k-mesh for the density and further k-points of its own for the field's response): 2.0 min on 16 vCPUs (AMD EPYC).", "pydefect, finite-size charge corrections, 18 runs: 2 to 3 s each on 4 vCPUs, summing to 40 s.", "Its runs, timed or not, include those on the perfect crystal, and the semilocal search for the defect's structures."]}}